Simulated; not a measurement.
{"formula": "V2CoPt8", "space_group": "C2/m", "property": "Bader charges", "method": {"name": "r²SCAN, with Bader's analysis of the density", "program": "our DFT code", "known_error": "In our tests on over 100 crystals, our DFT code's and VASP's mean charges of an element differed by 0.01 e in the median, and by about 0.3 e at most, in perchlorates, where our DFT code's match a calculation with all the electrons."}, "notes": ["Sites are numbered by element in the order of the structure's list, and are given only where an element's atoms differ by 0.05 e or more.", "A Bader charge is not an oxidation state: in a salt it's usually smaller, and in an alloy it also counts how the atoms share the space.", "Our own script averages the atoms' charges, and gives any maximum of the density on a bond between two like atoms of a non-metal or metalloid to those atoms.", "Electrons between the atoms, as in an electride, count as an atom's unless the density has a maximum there.", "The values leave out spin–orbit coupling.", "The remaining notes are on the crystal's structure and ground state.", "r²SCAN puts the magnetic metals Cr, Fe and Co too low in energy beside many of their compounds, so one that has been made can seem unstable, most of all where that element is among its competing phases.", "r²SCAN can give a metal moments that are too large, or that the real one lacks, and can choose the wrong order."], "values": {"mean_charges_e": {"V": 1.38, "Co": 0.71, "Pt": -0.43}, "charges_of_unlike_sites_e": {"Pt1": -0.5, "Pt2": -0.42, "Pt3": -0.5, "Pt4": -0.32}, "mean_basin_volumes_Å3": {"V": 9.0, "Co": 10.2, "Pt": 16.6}}, "structure": {"cell": {"a": 13.939, "b": 3.878, "c": 6.196, "beta": 105.92}, "sites": [["V", "4i", 0.2746, 0, 0.3505], ["Co", "2a", 0, 0, 0], ["Pt", "4i", 0.099, 0, 0.4556], ["Pt", "4i", 0.1804, 0, 0.9158], ["Pt", "4i", 0.3571, 0, 0.8012], ["Pt", "4i", 0.454, 0, 0.2698]], "relaxed_in": "r²SCAN", "starting_structure": "a calculated one from the Alexandria database"}, "ground_state": {"method": "r²SCAN", "program": "our DFT code", "energy_above_hull_meV_per_atom": 61, "magnetic_order": "ferrimagnetic"}, "run_times": {"this_property": ["Our DFT code, r²SCAN single point with Bader charges (11 atoms, 588 k-points, spin-polarised): 65 s on 16 vCPUs (Intel Xeon)."]}}